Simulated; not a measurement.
{"formula": "NbNiZn", "space_group": "Pmma", "property": "relaxed structure and formation energy", "method": {"name": "r²SCAN", "program": "dft", "known_error": "On alloys and other crystals with few anions or none in our tests, it missed measured formation enthalpies by 0.05 eV per atom and volumes by 1.5% on average. Its competing phases and elements may have used any of our builds. Put on one zero, their energies agreed within 0.13 meV per atom in nine of ten, but about one magnetic run in fifty ended in another state."}, "notes": ["A learned potential took the relaxation's first steps, and DFT finished it. No distortion of lower symmetry was looked for, except any that an order of spins or orbitals brings, so the crystal may be unstable against one.", "The hull is built from a list of measured and predicted phases of these elements, in the same method. Most of those were relaxed by a learned potential and then loosely by DFT, which in a few left the potential's cell as it was.", "In our tests the cohesive energies of 22 transition metals missed by 0.4 eV per atom on average, and a compound carries its elements' errors in proportion.", "The states at the Fermi level are averaged over about 0.1 eV.", "The formation energy is relative to bcc Nb, ferromagnetic fcc Ni and hcp Zn.", "Our list of phases has no other structure of this formula, so none was compared."], "values": {"formation_energy_eV_per_atom": -0.2, "energy_above_hull_meV_per_atom": 46, "cohesive_energy_eV_per_atom": 4.39, "band_gap_eV": 0.0, "states_at_fermi_level_per_eV_per_atom": 0.44, "unenhanced_sommerfeld_coefficient_mJ_per_K2_per_mol_of_atoms": 1.04, "density_g_per_cm3": 8.63, "volume_Å3_per_atom": 13.91, "magnetic_order": "none", "dimensions_of_bonding": 3, "is_polar": false, "nearest_neighbours_Å": {"Zn–Zn": 2.42, "Ni–Zn": 2.43, "Nb–Ni": 2.62}, "neighbours": {"Nb": "6 Ni (2 at 2.62 and 4 at 2.67 Å), 2 Nb at 2.69 Å and 6 Zn (4 at 2.91 and 2 at 3.00 Å)", "Ni": "1 Zn at 2.43 Å, 4 Ni (2 at 2.49 and 2 at 2.69 Å) and 6 Nb (2 at 2.62 and 4 at 2.67 Å)", "Zn": "4 Zn (2 at 2.42 and 2 at 2.69 Å), 1 Ni at 2.43 Å and 6 Nb (4 at 2.91 and 2 at 3.00 Å)"}, "lowest_mixture_of_other_formulas": [{"formula": "NbZn2", "space_group": "P6_3/mmc", "share_of_atoms": 0.5, "formation_energy_eV_per_atom": -0.232, "structure_is_from": "the Materials Project"}, {"formula": "NbNi3", "space_group": "Pmmn", "share_of_atoms": 0.356, "formation_energy_eV_per_atom": -0.281, "structure_is_from": "the Materials Project"}, {"formula": "Nb7Ni6", "space_group": "R-3m", "share_of_atoms": 0.144, "formation_energy_eV_per_atom": -0.21, "structure_is_from": "the Materials Project"}], "energy_above_that_mixture_meV_per_atom": 46}, "structure": {"cell": {"a": 4.222, "b": 2.687, "c": 7.359}, "sites": [["Nb", "2e", 0.25, 0, 0.2167], ["Ni", "2f", 0.25, 0.5, 0.9105], ["Zn", "2f", 0.25, 0.5, 0.581]], "relaxed_in": "r²SCAN", "before_relaxation": {"source": "a calculated one from the Alexandria database", "space_group": "Pmma", "cell": {"a": 4.243, "b": 2.739, "c": 7.431}, "sites": [["Nb", "2e", 0.25, 0, 0.2176], ["Ni", "2f", 0.25, 0.5, 0.9114], ["Zn", "2f", 0.25, 0.5, 0.5816]]}}, "notes_on_the_results": {"notes": ["No lower state came from starting with parallel or opposed spins."]}, "run_times": {"relaxation_and_ground_state": ["The learned potential PET-OMat, first guess at the structure, which DFT may not use (6 atoms): 7 s on 4 vCPUs (AMD EPYC).", "r²SCAN single point, 12 runs: from 12 s (6 atoms, 392 k-points, light settings) to 50 s (12 atoms, 200 k-points, spin-polarised, light settings) on 4 vCPUs (Intel Xeon), summing to 5.4 min.", "r²SCAN single point (12 atoms, 216 k-points, spin-polarised, light settings): 6 s on 16 vCPUs (AMD EPYC).", "r²SCAN relaxation (6 atoms, 440 k-points, 6 steps): 25 s on 4 vCPUs (Intel Xeon).", "r²SCAN relaxation (6 atoms, 1,040 k-points, 4 steps): 5 s on 16 vCPUs (AMD EPYC).", "r²SCAN single point with band energies (6 atoms, 504 k-points, bands at 422 k-points): 6 s on 16 vCPUs (Intel Xeon).", "Together these used 28 vCPU-minutes."]}}